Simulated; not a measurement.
{"formula": "MnCl2·4H2O", "space_group": "P2_1/c", "property": "magnetic ordering temperature, exchange couplings and magnons", "method": {"name": "r²SCAN+U+rVV10 (U = 1.7 eV on Mn) fit to collinear orders' energies, with a classical Monte Carlo", "program": "The DFT code and UppASD 6.0.2", "known_error": "On oxides and fluorides with a U it was mostly too low, and came within a quarter of the measured ordering temperature for 7 of 9 in our first test but only 1 of 11 in a second, where it gave 0.1 to 2 times the measured one, and it was far too high for a ferromagnetic iodide."}, "notes": ["These values belong to the calculated collinear order, which may well not be the real one, and another order would have others.", "The couplings are from the energies of collinear orders, with the relaxed crystal held. 21 runs were made, in cells of up to 120 atoms. The k-meshes have 8 to 16 points.", "The magnons are from linear spin-wave theory without anisotropy.", "The Curie–Weiss temperature is much rougher than an ordering temperature, and can have the wrong sign where couplings compete.", "A coupling's neighbours are the number of such pairs that an atom of its first site has, on average.", "With the same couplings, quantum spins S would have mean-field and Curie–Weiss temperatures (S + 1)/S times as large as these classical ones.", "With a U the couplings and magnons may still be too strong. Classical spins order too low, which can hide that in the temperature.", "The remaining notes are on the crystal's structure and ground state.", "In our tests on oxides of divalent Mn or Ni, the gap in r²SCAN with a U was mostly too narrow, by up to 1.8 eV.", "r²SCAN+U+rVV10 can choose the wrong magnetic order, or give one to a crystal that really has none."], "caution": "The crystal's structure or ground state is in some doubt; see the notes after the results.", "structure": {"cell": {"a": 6.049, "b": 9.28, "c": 11.684, "beta": 110.83}, "sites": [["Mn", "4e", 0.2494, 0.1683, 0.2375], ["O", "4e", 0.044, 0.6155, 0.1965], ["O", "4e", 0.1687, 0.5339, 0.6374], ["O", "4e", 0.4808, 0.729, 0.3395], ["O", "4e", 0.5023, 0.5291, 0.1292], ["H", "4e", 0.0141, 0.6493, 0.1126], ["H", "4e", 0.068, 0.512, 0.1913], ["H", "4e", 0.0118, 0.5736, 0.5965], ["H", "4e", 0.2785, 0.5801, 0.6049], ["H", "4e", 0.321, 0.6925, 0.2938], ["H", "4e", 0.3682, 0.5562, 0.0575], ["H", "4e", 0.4811, 0.1957, 0.0758], ["H", "4e", 0.5028, 0.0758, 0.6391], ["Cl", "4e", 0.0346, 0.6897, 0.9365], ["Cl", "4e", 0.3513, 0.1314, 0.8887]], "relaxed_in": "r²SCAN+U+rVV10 (U = 1.7 eV on Mn)", "starting_structure": "a measured one from the Crystallography Open Database"}, "values": {"neel_temperature_K": 1.8, "mean_field_temperature_K": 2.4, "curie_weiss_temperature_K": -1.8, "model_keeps_the_order": true, "magnon_bandwidth_meV": 0.27, "fastest_magnon_speed_km_per_s": 0.18, "slowest_magnon_speed_km_per_s": 0.09, "mean_spins_with_what_they_induce_μB": {"Mn": 5.0}, "chief_couplings": [{"pair": "Mn–Mn", "distance_Å": 5.49, "neighbours": 2, "spins": "parallel", "J_meV": 0.02}, {"pair": "Mn–Mn", "distance_Å": 5.6, "neighbours": 2, "spins": "parallel", "J_meV": 0.01}, {"pair": "Mn–Mn", "distance_Å": 6.04, "neighbours": 2, "spins": "opposed", "J_meV": -0.11}, {"pair": "Mn–Mn", "distance_Å": 6.04, "neighbours": 2, "spins": "parallel", "J_meV": 0.01}, {"pair": "Mn–Mn", "distance_Å": 6.15, "neighbours": 1, "spins": "opposed", "J_meV": -0.03}, {"pair": "Mn–Mn", "distance_Å": 6.58, "neighbours": 1, "spins": "opposed", "J_meV": 0.01}, {"pair": "Mn–Mn", "distance_Å": 6.92, "neighbours": 2, "spins": "opposed", "J_meV": -0.07}, {"pair": "Mn–Mn", "distance_Å": 7.86, "neighbours": 1, "spins": "opposed", "J_meV": 0.0}, {"pair": "Mn–Mn", "distance_Å": 8.12, "neighbours": 1, "spins": "opposed", "J_meV": -0.02}, {"pair": "Mn–Mn", "distance_Å": 8.45, "neighbours": 1, "spins": "opposed", "J_meV": -0.15}, {"pair": "Mn–Mn", "distance_Å": 9.28, "neighbours": 2, "spins": "parallel", "J_meV": 0.0}]}, "measured": ["The measured magnetic order is antiferromagnetic, down to 0.4 K, from an anomaly in thermal expansion, on a single crystal (Gonano et al., Journal of Applied Physics, 1968).", "The measured Néel temperature is 1.62 K, from an anomaly in thermal expansion, on a single crystal (Gonano et al., Journal of Applied Physics, 1968).", "A real order can be non-collinear, or repeat over a longer distance than any of the few arrangements that are calculated.", "Measured: Curie-Weiss temperature -1.8 K (monoclinic).", "Measured: Curie-Weiss temperature -1.79 K (monoclinic).", "Measured: Néel temperature 1.622 K (specific heat).", "Measured: Néel temperature 1.66 K (monoclinic).", "Measured: Néel temperature 1.6 K (heat capacity)."], "ground_state": {"method": "r²SCAN+U+rVV10", "program": "dft", "energy_above_hull_meV_per_atom": 0, "magnetic_order": "antiferromagnetic", "kind_of_order_is_decided_in_this_method": false}, "notes_on_the_results": {"notes": ["They are fitted to E = −Σ J e·e over pairs of unit vectors, so a positive J favours parallel spins. There are 12 couplings, out to 9.3 Å, which take in those of longer bonds. Of the couplings, 1 is too small to tell from none, and taken as none. The fit misses the energies by 0.00 meV per spin, where those energies span 0.55 meV per spin.", "All of one atom's couplings add up to: Mn +0.62 meV. In such a sum each counts as positive where it favours this order. In the model, parallel spins lie 0.55 meV per spin above this order, with the structure held.", "In the model this order is stable against every small turn, so no spiral, canting or other order lies lower.", "The remaining notes are on the crystal's structure and ground state.", "Its volume ends 6% smaller than in the measured structure from which it began. The calculation leaves out thermal and zero-point expansion.", "The magnetic order is undecided, since the lowest states are too close to rank with confidence.", "The gap depends on the order: in r²SCAN+U+rVV10 and on the same k-points, another state, with a net moment of 2.5 μB per formula unit, has a gap that is 0.19 eV narrower."]}, "run_times": {"this_property": ["r²SCAN+U+rVV10 single point, 21 runs (spin-polarised): from 19 s to 66 s (both of those: 120 atoms, 8 k-points) on 16 vCPUs (Intel Xeon), summing to 12 min.", "UppASD, classical Heisenberg Monte Carlo temperature scan with the model's ground state and spin waves (4 spins and 34 couplings per cell, supercells of some thousands of spins): 16 s on 16 vCPUs (Intel Xeon).", "Together these used 3.2 vCPU-hours."]}}